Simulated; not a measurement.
{"formula": "Ni3AuAl2", "space_group": "P4/mmm", "property": "electric field gradients and quadrupole couplings", "method": {"name": "r²SCAN", "program": "our DFT code", "known_error": "In our tests on 74 crystals, 83 quadrupole couplings of various elements lay typically 10% from the measured ones, and within 25% four times in five, though small ones can be far off."}, "notes": ["The gradients are for atoms at rest. Vzz is the tensor's principal value of largest size. A coupling is the size of eQVzz/h, for the isotope's tabulated quadrupole moment Q (Stone, IAEA, INDC(NDS)-0833, 2021). A site's number counts its element's sites in the structure's order. The gradients are calculated with harder PAW data than usual, which can change the gradients at elements other than Au by about a tenth.", "Spin–orbit coupling is left out, which can move the gradients at and beside Au. In our tests it moved some heavy elements' by next to nothing, and Bi's in Bi₂Se₃ by over half."], "caution": "Some of these results are doubtful; see the notes after them.", "structure": {"cell": {"a": 2.881, "c": 8.992}, "sites": [["Ni", "1a", 0, 0, 0], ["Ni", "2g", 0, 0, 0.3059], ["Au", "1d", 0.5, 0.5, 0.5], ["Al", "2h", 0.5, 0.5, 0.1597]], "relaxed_in": "r²SCAN", "starting_structure": "a calculated one from the Alexandria database"}, "values": {"sites": {"Ni1": {"Vzz_1e21_V_per_m2": -0.92, "asymmetry": 0.0, "isotope": "61Ni", "quadrupole_coupling_size_MHz": 3.59, "highest_NQR_line_MHz": 1.8}, "Ni2": {"Vzz_1e21_V_per_m2": -0.32, "asymmetry": 0.0, "isotope": "61Ni", "quadrupole_coupling_size_MHz": 1.24, "highest_NQR_line_MHz": 0.618}, "Al": {"Vzz_1e21_V_per_m2": 0.34, "asymmetry": 0.0, "isotope": "27Al", "quadrupole_coupling_size_MHz": 1.2, "highest_NQR_line_MHz": 0.359}}}, "ground_state": {"method": "r²SCAN", "program": "our DFT code", "energy_above_hull_meV_per_atom": 45, "magnetic_order": "none"}, "notes_on_the_results": {"notes": ["At Au, a coarser mesh of k-points changes the gradient by 12%.", "By Löwdin's projections, Au's d orbitals hold 9.70 electrons, and dxy + dx²−y² − (dxz + dyz)/2 − dz² is +0.04, with z along the axis of Vzz. These counts move charge from anions to cations, so they compare only between sites with like neighbours, and to about 0.03 electron. A positive imbalance makes Vzz more positive, but uneven p orbitals, which aren't counted, often outweigh it.", "The gradient at Ni1 and Ni2 is less sure than the known error says. In our repeats of gradients over 0.3 × 10²¹ V/m² that passed our other checks, our DFT code's and VASP's sizes differed by over a quarter at 17 of 48 sites of Ni and 12 of 44 of Ir, against 4% of all others.", "At Ni1, Ni2 and Al, a coarser mesh of k-points may change the gradient by up to a quarter, or by 0.04 × 10²¹ V/m² where it is small."]}, "run_times": {"this_property": ["Our DFT code, r²SCAN single point with electric field gradients (6 atoms, 5,292 k-points, 800 eV cutoff): 28 s on 16 vCPUs (AMD EPYC).", "Our DFT code, r²SCAN single point with electric field gradients (6 atoms, 2,420 k-points, 800 eV cutoff): 53 s on 4 vCPUs (AMD EPYC).", "Our DFT code, r²SCAN single point (6 atoms, 1,152 k-points): 16 s on 4 vCPUs (AMD EPYC).", "Together these used 12 vCPU-minutes."]}}